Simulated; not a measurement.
{"formula": "TaRhGe", "space_group": "Pnma", "property": "relaxed structure and formation energy", "method": {"name": "r²SCAN", "program": "dft", "known_error": "On alloys and other crystals with few anions or none in our tests, it missed measured formation enthalpies by 0.05 eV per atom and volumes by 1.5% on average. Its competing phases and elements may have used one too. Put on one zero, their energies agreed within 0.13 meV per atom in nine of ten, but about one magnetic run in fifty ended in another state."}, "notes": ["A learned potential took the relaxation's first steps, and DFT finished it. No distortion of lower symmetry was looked for, except any that an order of spins or orbitals brings, so the crystal may be unstable against one.", "The values with spin–orbit coupling rest on a further run, with no atom moved. All the others leave it out.", "The hull is built from a list of measured and predicted phases of these elements, in the same method. Most of those were relaxed by a learned potential and then loosely by DFT, which in a few left the potential's cell as it was.", "In our tests the cohesive energies of 22 transition metals missed by 0.4 eV per atom on average, and a compound carries its elements' errors in proportion.", "The states at the Fermi level are averaged over about 0.1 eV.", "The formation energy is relative to bcc Ta, fcc Rh and diamond Ge.", "A real form can lie above another if it is made at high pressure or temperature. DFT can also misrank two forms, as r²SCAN puts rutile above anatase, and hcp Co above bcc."], "structure": {"cell": {"a": 6.432, "b": 3.827, "c": 7.426}, "sites": [["Ta", "4c", 0.0279, 0.25, 0.1777], ["Rh", "4c", 0.1436, 0.25, 0.5632], ["Ge", "4c", 0.26, 0.25, 0.8759]], "relaxed_in": "r²SCAN", "before_relaxation": {"source": "a calculated one from the Materials Project", "space_group": "Pnma", "cell": {"a": 6.435, "b": 3.833, "c": 7.428}, "sites": [["Ta", "4c", 0.0282, 0.25, 0.178], ["Rh", "4c", 0.1434, 0.25, 0.563], ["Ge", "4c", 0.2595, 0.25, 0.8758]]}}, "values": {"formation_energy_eV_per_atom": -0.59, "energy_above_hull_meV_per_atom": 27, "cohesive_energy_eV_per_atom": 6.35, "band_gap_eV": 0.0, "states_at_fermi_level_per_eV_per_atom": 0.17, "unenhanced_sommerfeld_coefficient_mJ_per_K2_per_mol_of_atoms": 0.4, "density_g_per_cm3": 12.95, "volume_Å3_per_atom": 15.23, "magnetic_order": "none", "formation_energy_with_spin_orbit_eV_per_atom": -0.587, "band_gap_with_spin_orbit_eV": 0.0, "states_at_fermi_level_with_spin_orbit_per_eV_per_atom": 0.17, "dimensions_of_bonding": 3, "is_polar": false, "nearest_neighbours_Å": {"Rh–Ge": 2.44, "Ta–Ge": 2.69}, "neighbours": {"Ta": "5 Ge (3 at 2.69 and 2 at 2.77 Å), 6 Rh at 2.93 to 3.05 Å and 4 Ta (2 at 3.28 and 2 at 3.39 Å)", "Rh": "4 Ge (1 at 2.44, 2 at 2.45 and 1 at 2.51 Å), 2 Rh at 2.82 Å and 6 Ta at 2.93 to 3.05 Å [distorted cuboctahedron]", "Ge": "4 Rh (1 at 2.44, 2 at 2.45 and 1 at 2.51 Å) and 5 Ta (3 at 2.69 and 2 at 2.77 Å)"}, "shortest_distances_of_other_pairs_Å": {"Ge–Ge": 3.72}, "lowest_mixture_of_other_formulas": [{"formula": "Ta5Ge3", "space_group": "I4/mcm", "share_of_atoms": 0.41, "formation_energy_eV_per_atom": -0.418, "structure_is_from": "our own calculations"}, {"formula": "Ta2Rh5Ge", "space_group": "Pbam", "share_of_atoms": 0.308, "formation_energy_eV_per_atom": -0.62, "structure_is_from": "Alexandria"}, {"formula": "RhGe", "space_group": "Pnma", "share_of_atoms": 0.282, "formation_energy_eV_per_atom": -0.558, "structure_is_from": "the Materials Project"}], "energy_above_that_mixture_meV_per_atom": -70}, "notes_on_the_results": {"notes": ["The crystal lies 27 meV per atom above another structure of this formula, one built by analogy with a form of TaRhSn, in space group F-43m. That structure has a formation energy of −0.616 eV per atom and 17.4 Å³ per atom, and is listed with 3 atoms in its primitive cell. On its own mesh of k-points, that structure's gap is 1.4 eV in r²SCAN.", "The relaxed crystal is itself among the listed phases, one from the Materials Project, and the Materials Project or the COD lists a sample in its space group.", "No lower state came from starting with parallel spins.", "It has no gap, as the valence and conduction bands overlap, by at least 0.37 eV.", "With spin–orbit coupling it has no gap, as the valence and conduction bands overlap by at least 0.30 eV. Without it there is none, as they overlap by at least 0.37 eV. The two overlaps come from different k-points, so a change in them needn't all be the coupling's."]}, "run_times": {"relaxation_and_ground_state": ["r²SCAN single point, 5 runs (12 atoms): from 13 s (168 k-points, spin-polarised, light settings) to 70 s (480 k-points) on 4 vCPUs, summing to 2.3 min.", "r²SCAN relaxation (12 atoms, 224 k-points, 6 steps): 22 s on 4 vCPUs (AMD EPYC).", "r²SCAN single point with band energies, 3 runs (12 atoms, 240 k-points): from 21 s (bands at 21 k-points) to 60 s (bands at 691 k-points) on 4 vCPUs, summing to 1.8 min.", "r²SCAN single point with density of states (12 atoms, 108 k-points, 864-point k-mesh for the density of states): 27 s on 4 vCPUs (Intel Xeon 6975P-C).", "r²SCAN+SOC single point with density of states (12 atoms, 108 k-points, 864-point k-mesh for the density of states): 6.8 min on 4 vCPUs (AMD EPYC 7R43).", "r²SCAN+SOC single point with band energies (12 atoms, 108 k-points, bands at 15 k-points): 2.6 min on 4 vCPUs (AMD EPYC 7R43).", "Together these used 57 vCPU-minutes."]}}